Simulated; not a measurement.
{"formula": "SrPd3Rh4O12", "space_group": "Im-3", "property": "magnetic ground state among collinear orders", "method": {"name": "r²SCAN", "program": "dft", "known_error": "On oxides and halides that come out as metals without a U in our tests, it told rightly whether a magnet has a net moment or is an antiferromagnet in 25 of 44, and gave moments to 32 of 38 that have no magnetic order. Its competing phases and elements may have used any of our builds. Put on one zero, their energies agreed within 0.13 meV per atom in nine of ten, but about one magnetic run in fifty ended in another state."}, "notes": ["The moments are spins alone, and a site's is that within a sphere whose radius is about 0.4 of its atom's shortest bond.", "Without a U, r²SCAN can turn an insulating oxide or halide with moments into a metal.", "r²SCAN can give a metal moments that are too large, or that the real one lacks, and can choose the wrong order."], "caution": "Some of these results are doubtful; see the notes after them.", "structure": {"cell": {"a": 7.553}, "sites": [["Sr", "2a", 0, 0, 0], ["Pd", "6b", 0, 0.5, 0.5], ["Rh", "8c", 0.25, 0.25, 0.25], ["O", "24g", 0, 0.1776, 0.3059]], "relaxed_in": "r²SCAN", "starting_structure": "a calculated one from the Alexandria database"}, "values": {"magnetic_order": "ferromagnetic", "kind_of_order_is_decided_in_this_method": true, "net_moment_μB_per_formula_unit": 2.07, "magnetisation_T": 0.11, "site_moments_μB": {"Pd": 0.08, "Rh": 0.2, "O": 0.07}, "spin_polarisation_at_fermi_level_percent": -69, "list_of_orders": [{"order": "parallel spins", "energy_meV_per_magnetic_atom": 0}, {"order": "no moments", "energy_meV_per_magnetic_atom": 12.2}]}, "ground_state": {"method": "r²SCAN", "program": "dft", "energy_above_hull_meV_per_atom": 50}, "notes_on_the_results": {"notes": ["By their coarse meshes of k-points, the list's energies can be several meV off.", "The polarisation is averaged over about 0.1 eV, and is negative since it favours the minority spin.", "This is the lowest state found from 17 collinear starts. The list's distances and energies, per Rh, are from rougher runs with fewer k-points, on the structure relaxed from parallel spins. With the full k-points, and relaxed only where that promised a gain, the best other state lies 11.6 meV per Rh higher."]}}